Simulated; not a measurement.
{"formula": "Y2ZnTe4", "space_group": "Pnma", "property": "orbital make-up of the electronic states", "method": {"name": "r²SCAN+rVV10, with Löwdin's projections of the states", "program": "our DFT code", "known_error": "In our tests on 61 crystals, our DFT code and VASP agreed within 0.05 eV on a centre and 1 point on a share nine times in ten, but another choice of orbitals often changes a share by 10 to 60% of itself, and typically moves a centre by 0.1 eV, or by 0.3 for an early metal's d and 0.7 for a metal's p."}, "notes": ["Our DFT code projects the states on free atoms' orbitals, made orthogonal by Löwdin's method, and our own script averages over energy, so counts and shares are approximate.", "A shell's centre is the mean energy of the middle 80% of its filled states, over all its element's atoms, and its marks are the means around their 10% and 90% points. Its count includes its share of the bonds, so a formally empty shell has one too.", "In our tests against measurement (in arXiv:1505.05245 and arXiv:2007.11150), r²SCAN put the d states of Zn and Cd 1.6 to 3.2 eV too high.", "Energies are from the valence-band top, and states are counted down to −17 eV. A shell may have gaps between its marks, so its centre is a mean and needn't be a level. Weight in a distant band can pull a mark far out, and the centre too.", "The shares of the highest filled and the lowest empty state are means over any states that are degenerate with them. Those within 0.3 eV can differ, since a flatter band nearby can outweigh that state.", "The rest of the states lies in shells that aren't named, such as most elements' outer s, or in no orbital, as between the atoms. Most metals' empty p shells aren't projected on, so their neighbours' counts and shares take in part of that weight.", "The d shell of Y is wide enough to take in part of the neighbours' states, so its weight in the filled states can be too high.", "These states are calculated without spin–orbit coupling, which would split Te 5p.", "The remaining notes are on the crystal's structure and ground state.", "The gap in r²SCAN+rVV10 is typically 20 to 30% too narrow, by our tests.", "With spin–orbit coupling a gap in r²SCAN+rVV10 is usually too narrow, so it needn't be nearer the real one than the gap without."], "caution": "The crystal's structure or ground state is in some doubt; see the notes after the results.", "values": {"filled_shells": {"Y 4d": {"electrons_per_atom": 1.8, "centre_eV": null, "lower_mark_eV": null, "upper_mark_eV": -1.1}, "Zn 3d": {"electrons_per_atom": 10.0, "centre_eV": -6.89, "lower_mark_eV": -6.9, "upper_mark_eV": -6.8}, "Te 5s": {"electrons_per_atom": 1.7, "centre_eV": -10.61, "lower_mark_eV": -11.1, "upper_mark_eV": -9.4}, "Te 5p": {"electrons_per_atom": 4.8, "centre_eV": -2.02, "lower_mark_eV": -3.8, "upper_mark_eV": -0.8}}, "shares_within_0.3_eV_of_the_valence_band_top_percent": {"Te 5p": 92, "Y 4d": 5, "Zn 3d": 1, "the rest": 2}, "shares_within_0.3_eV_of_the_conduction_band_bottom_percent": {"Y 4d": 72, "Te 5p": 7, "Te 5s": 1, "the rest": 20}, "shares_of_the_highest_filled_state_percent": {"Te 5p": 98, "Zn 3d": 1, "the rest": 1}, "shares_of_the_lowest_empty_state_percent": {"Y 4d": 66, "Te 5p": 7, "Te 5s": 1, "the rest": 27}}, "structure": {"cell": {"a": 15.11, "b": 8.724, "c": 7.086}, "sites": [["Y", "4a", 0, 0, 0], ["Y", "4c", 0.2437, 0.25, 0.5037], ["Zn", "4c", 0.4124, 0.25, 0.8951], ["Te", "4c", 0.0762, 0.25, 0.7449], ["Te", "4c", 0.4116, 0.25, 0.2636], ["Te", "8d", 0.1674, 0.5051, 0.2475]], "relaxed_in": "r²SCAN+rVV10", "starting_structure": "a guess, made by putting other elements into another crystal's structure, and relaxing or resizing it with learned potentials"}, "ground_state": {"method": "r²SCAN+rVV10", "program": "our DFT code", "energy_above_hull_meV_per_atom": 40, "magnetic_order": "none"}, "notes_on_the_results": {"notes": ["Part of Y 4d lies far down, among the s bands, which pull its lower mark down to −9.2 eV, and can pull its centre too, which comes out at −2.75 eV, so neither is given as a value.", "The remaining notes are on the crystal's structure and ground state.", "The ground state's band edges weren't searched for again with spin–orbit coupling, so its gap with that may be too wide."]}, "run_times": {"this_property": ["Our DFT code, r²SCAN+rVV10 single point with density of states (28 atoms, 36 k-points, 224-point k-mesh for the density of states): 3.5 min on 16 vCPUs (AMD EPYC)."]}}